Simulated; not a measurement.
{"formula": "KErO2", "space_group": "R-3m", "property": "point defect", "of": {"defect": "interstitial O"}, "method": {"name": "HSE06 supercell at one k-point, with the atoms held where r²SCAN left them after a search in PBEsol, and corrected for its size", "program": "VASP 6.6.1, with our DFT code for the band gap and the permittivities, and pydefect 0.10.1 for the correction"}, "notes": ["Charges from +2 to −2 were calculated, in a supercell of 64 atoms whose images lie 10.0 Å apart. There, at one mean-value k-point, away from Γ, VASP relaxed 18 defect structures with PBEsol, and then, with r²SCAN, the best at each charge that the defect held. A relaxation stops, often at its first step in the second functional, once it is predicted to gain under 4 meV more in the first or 8 meV in the second, and that gain is counted. One that runs out of steps may have up to 50 meV left. The size correction (after Kumagai and Oba) uses a static permittivity of 8.4 to 15.4 by axis.", "Each charge's spin was chosen at a k-point that splits degenerate levels, and in PBEsol unless another came close there, so a higher one may be the true one. Only its likeliest places were calculated, so a lower one may have been missed. Only the nearest neighbours are listed, so longer bonds may be left out.", "The remaining notes are on the crystal's structure and ground state.", "Er is calculated as trivalent, with its 4f electrons held in the core, so their moment and levels are left out. Its PAW file is pslibrary's, regenerated with an added f projector that was set by agreement with VASP.", "The gap in r²SCAN is usually too narrow, but the 4f levels that are left out, above all Pr's and Tb's, can really lie inside a wide gap, and make the real one narrower still."], "caution": "Some of these results are doubtful; see the notes after them.", "structure": {"cell": {"a": 3.409, "c": 18.545}, "sites": [["K", "3a", 0, 0, 0], ["Er", "3b", 0, 0, 0.5], ["O", "6c", 0, 0, 0.2282]], "relaxed_in": "r²SCAN", "starting_structure": "a calculated one from the Materials Project"}, "values": {"host_band_gap_eV": 5.64, "stable_charges": [1, 0, -2], "further_charges_may_be_stable": true, "transition_levels": [{"charges": "+1/0", "above_valence_band_eV": 0.71, "below_conduction_band_eV": 4.93}, {"charges": "0/-2", "above_valence_band_eV": 3.48, "below_conduction_band_eV": 2.16}]}, "ground_state": {"method": "r²SCAN", "program": "our DFT code", "energy_above_hull_meV_per_atom": 0, "magnetic_order_without_4f_moments": "none"}, "notes_on_the_results": {"notes": ["VASP then ran HSE06 on five of the defect's structures and on the perfect cell, with the atoms held. Those are the states that were stable in r²SCAN or might become so, and the hybrid hasn't tested any other charge. The valence-band top is the perfect cell's highest level, moved by r²SCAN's step from its k-point to the true top, and the gap of 5.6 eV is HSE06's by our DFT code. The 4f electrons of Er are held in the core, so any band edge, level or trapping that they would bring is left out.", "As the Fermi level rises through the gap, the defect's charge goes from +1 to 0, then −2. (+1/0) lies 0.71 eV above the valence-band top and 4.93 eV below the conduction-band bottom. (0/−2) lies 3.48 eV above the valence-band top and 2.16 eV below the conduction-band bottom. It takes more than one electron at once, but there the charge −1 lies 0.01 eV higher, so near that a negative U isn't shown.", "Counting from the valence-band top, the study from r²SCAN's energies, in the same gap, has (+2/+1) at 0.33 eV; (+1/0) at 0.99 eV; (0/−1) at 3.23 eV; (−1/−2) at 3.44 eV.", "At a charge of −2, it has 1 Er at 1.98 Å and 3 K at 2.32 Å. At a charge of 0, it has 1 O at 1.48 Å, and one O atom has moved 0.8 Å away from it. At a charge of +1, with one unpaired electron and 62% of the atoms' spin on two O, it has 1 O at 1.42 Å.", "At a charge of +1, HSE06 leaves a force of 2.4 eV/Å, net of any in the perfect cell, on an atom, so that state might gain up to some tenths of an eV by relaxing.", "HSE06 often makes so wide a gap too narrow, by a few tenths of an eV or, in the widest, by over 2 eV, so levels may lie further from one edge or both than is given, and one just inside the true gap may be missed.", "The remaining notes are on the crystal's structure and ground state.", "Learned potentials relaxed some other structures of this formula and put them higher, and DFT didn't calculate them, so one may still be lower."], "on_the_method": {"known_error": "This sort of defect wasn't checked systematically, but donors' levels deeper than 0.1 eV were 0.3 eV from measured ones on average, and anion vacancies' 0.5 eV."}}, "run_times": {"this_property": ["Our DFT code, r²SCAN single point (4 atoms, 196 k-points): 5 s on 4 vCPUs (AMD EPYC).", "Our DFT code, HSE06 single point with band energies (4 atoms, 100 k-points, bands at 1 k-point): 14 s on 16 vCPUs (AMD EPYC).", "Our DFT code, r²SCAN single point with band energies (4 atoms, 432 k-points, bands at 4 k-points): 6 s on 4 vCPUs (AMD EPYC).", "Our DFT code, r²SCAN DFPT Γ-point phonons, permittivity and Born charges with their ground state (4 atoms, 196 k-points, 256-point k-mesh for the field's response in a reduced basis, 480-point k-mesh for the sum of the electric susceptibility): 1.8 min on 4 vCPUs (AMD EPYC).", "pydefect, finite-size charge corrections, 21 runs: 2 to 4 s each on 4 vCPUs (AMD EPYC), summing to 45 s.", "Its runs, timed or not, include those on the perfect crystal, and the semilocal search for the defect's structures."]}}